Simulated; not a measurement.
{"formula": "Sr2PdGe", "space_group": "R3m", "property": "Bader charges", "method": {"name": "r²SCAN+rVV10, with Bader's analysis of the density", "program": "our DFT code", "known_error": "In our tests on over 100 crystals, our DFT code's and VASP's mean charges of an element differed by 0.01 e in the median, and by about 0.3 e at most, in perchlorates, where our DFT code's match a calculation with all the electrons."}, "notes": ["Sites are numbered by element in the order of the structure's list, and are given only where an element's atoms differ by 0.05 e or more.", "A Bader charge is not an oxidation state: in a salt it's usually smaller, and in an alloy it also counts how the atoms share the space.", "Our own script averages the atoms' charges, and gives any maximum of the density on a bond between two like atoms of a non-metal or metalloid to those atoms.", "Electrons between the atoms, as in an electride, count as an atom's unless the density has a maximum there."], "values": {"mean_charges_e": {"Sr": 1.03, "Pd": -1.1, "Ge": -0.96}, "charges_of_unlike_sites_e": {"Sr1": 0.99, "Sr2": 1.07}, "mean_basin_volumes_Å3": {"Sr": 36.5, "Pd": 29.5, "Ge": 33.0}}, "structure": {"cell": {"a": 4.402, "c": 24.21}, "sites": [["Sr", "3a", 0, 0, 0], ["Sr", "3a", 0, 0, 0.1636], ["Pd", "3a", 0, 0, 0.415], ["Ge", "3a", 0, 0, 0.7486]], "relaxed_in": "r²SCAN+rVV10", "starting_structure": "a calculated one from the Alexandria database"}, "ground_state": {"method": "r²SCAN+rVV10", "program": "our DFT code", "energy_above_hull_meV_per_atom": 85, "magnetic_order": "none"}, "notes_on_the_results": {"notes": ["The remaining notes are on the crystal's structure and ground state.", "Another structure of this formula, one from Alexandria in space group Amm2, lies 24 meV per atom below the crystal."]}, "run_times": {"this_property": ["Our DFT code, r²SCAN+rVV10 single point with Bader charges (4 atoms, 1,728 k-points): 18 s on 4 vCPUs (AMD EPYC)."]}}